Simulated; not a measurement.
{"formula": "Er3Ag3Ga8", "space_group": "Immm", "property": "plasma frequency and Fermi velocity", "method": {"name": "r²SCAN", "program": "Our DFT code and BoltzTraP2 26.3.1", "known_error": "In our tests on 28 metals, its plasma frequencies missed the measured ones by 13% in the median and were mostly too high, most of all in the magnets Fe and FeSn, at 1.7 and 2.6 times the measured."}, "notes": ["BoltzTraP2 interpolated the bands from 2493 irreducible k-points. The sums over the Fermi surface are at 300 K, without spin–orbit coupling. The plasma frequency is Drude's, unscreened. All electrons are taken to have one mean free path λ, which isn't calculated. Correlations that make electrons heavier are left out.", "The remaining notes are on the crystal's structure and ground state.", "Er is calculated as trivalent, with its 4f electrons held in the core, so their moment and levels are left out. Its PAW file is pslibrary's, regenerated with an added f projector that was set by agreement with VASP."], "values": {"plasma_frequency_eV": 3.05, "rms_fermi_velocity_1e5_m_per_s": 5.99, "resistivity_times_mean_free_path_1e-16_ohm_m2": 33.8, "lowest_plasma_frequency_eV": 2.38, "highest_plasma_frequency_eV": 3.44, "resistivity_times_mean_free_path_along_best_axis_1e-16_ohm_m2": 28.5, "resistivity_times_mean_free_path_along_worst_axis_1e-16_ohm_m2": 48.5}, "structure": {"cell": {"a": 4.254, "b": 9.471, "c": 12.803}, "sites": [["Er", "2a", 0, 0, 0], ["Er", "4i", 0, 0, 0.3009], ["Ag", "2d", 0.5, 0, 0.5], ["Ag", "4h", 0, 0.1966, 0.5], ["Ga", "8l", 0, 0.2813, 0.1432], ["Ga", "8l", 0, 0.3699, 0.341]], "relaxed_in": "r²SCAN", "starting_structure": "a calculated one from the Materials Project"}, "ground_state": {"method": "r²SCAN", "program": "our DFT code", "energy_above_hull_meV_per_atom": 0, "magnetic_order_without_4f_moments": "none"}, "notes_on_the_results": {"notes": ["The plasma frequency is 3.44 eV along a, 3.24 along c and 2.38 along b, with a root mean square of 3.05. On their own k-mesh, these sums have 0.18 states per eV and atom at the Fermi level.", "The resistivity times λ is 28.5 × 10⁻¹⁶ Ω m² along a, 30.3 along c and 48.5 along b, with a harmonic mean of 33.8."]}, "run_times": {"this_property": ["Our DFT code, r²SCAN single point with band energies, 10 runs (14 atoms, 189 k-points): from 13 s (bands at 54 k-points) to 92 s (bands at 1,247 k-points) on 16 vCPUs (AMD EPYC), summing to 6.5 min.", "BoltzTraP2, band interpolation and Boltzmann transport, 5 runs (14 atoms, 5 bands): from 3 s (54 irreducible k-points) to 39 s (2,493 irreducible k-points) on 4 vCPUs (AMD EPYC), summing to 57 s.", "Together these used 1.8 vCPU-hours."]}}